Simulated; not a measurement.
{"property": "capture of carriers at a defect's level", "host": "Hf₀.₅Zr₀.₅O₂ in hafnia's polar orthorhombic form, with Hf and Zr in alternate (001) planes", "formula": "HfZrO4", "space_group": "Pc", "defect": "C on a site of O", "symbol": "C_O", "level": "(+2/+1)", "method": "Every value is calculated by DFT, and not measured, in our plane-wave PAW DFT code. Each is under its method's name: the screened hybrid HSE06; DD-r²SCAN, which is r²SCAN with a share of 1/ε∞ = 0.205 of unscreened exact exchange; the middle-range hybrid HISS; or plain r²SCAN, whose gap is too narrow. The cell has 144 sites, on r²SCAN's lattice, with one mean-value k-point and smooth cutoffs centred on 510 eV (HSE06 and HISS) and 540 eV (DD-r²SCAN and r²SCAN). Each charge's start came from a search of many sites, shapes and spins in r²SCAN and HSE06, on an earlier build. HSE06 relaxed those starts. To find two states that a downhill path joins, one charge's structure is then given the other charge and relaxed. Each method relaxed both states at those spins, and followed each along the line through the minima, with closed shells kept unpolarised. Lower electronic states were searched for at both minima's structures, and not at the other points. The points take a looser SCF tolerance than the default, which moved a test's energy by under 0.2 meV. Where the carrier leaves its orbital on the defect, the difference of the two curves is extended as a straight line. Levels have Kumagai and Oba's correction (Phys. Rev. B 89, 195205), and count from that method's own band edges. The ions beyond the cell are added, as a second vibration that a point charge displaces, to the relaxation energies, Huang–Rhys factors, light, barriers and cross-sections. Cross-sections follow Alkauskas, Yan and Van de Walle (Phys. Rev. B 90, 075202), on each method's anharmonic curves. All take HSE06's electron–phonon coupling with the bands within 26 meV of the edge, uncorrected for the cell's charge, and a point charge's Sommerfeld factor at HSE06's harmonic mean mass. That analysis is by our own code. There is no spin–orbit coupling, dispersion term, vibrational entropy or narrowing of the gap by vibrations.", "lab_check": {"result": "This kind missed most of the marks that were set before it was compared with measurements. Only its levels passed. The figures are HSE06's, mostly for Si, Ge and GaN, and no gate oxide or silicon nitride was checked.", "levels": "Passed in HSE06 and DD-r²SCAN, and missed in the other two. 55 of 57 were found, and missed by 0.13 eV on average (10% of the gap), and by up to 0.67. DD-r²SCAN's missed by 0.13, HISS's by 0.18 and r²SCAN's by 0.28. Differences within a host missed by 0.14 eV, which is 90% of their mean size, though those over 0.2 eV had the right sign in 93% of pairs. The only three in oxides (Ga₂O₃ and ZnO) were all about 0.4 eV too shallow (34 to 71% of their depth). HSE06's gaps of GaN and AlN are 8% too narrow, and the other hybrids' 5 to 16% too wide. Oxides' gaps may be further off.", "relaxation_energies": "Missed. 20 were too large by 0.17 eV on average (53% of the measured mean), as an offset and not a factor, and the other hybrids' were larger still. In GaN about 0.07 eV of that comes from how the measured ones are defined. Changes within a host were good to 28%, and those over 0.1 eV had the right sign in 96% of pairs. Ten phonon energies were 37% too low, largely as they leave out the ions beyond the cell.", "light": "Missed. All 16 energies were too low, by 0.45 eV on average (17%; DD-r²SCAN's missed by 12% and HISS's by 11%) and by up to 1.3 in ZnO, though changes over 0.2 eV within a host all had the right sign. Ten widths in GaN were within 11% on average, but their order was unreliable.", "cross_sections": "Missed badly. 30 of 44 got a value. The 16 that release under three times their relaxation energy were off by a median factor of 10, and by up to 10⁵. The other 14 were off by a median factor of about 6,000, and by up to 10¹⁰ or more, nearly all too low, as were all 7 at attractive centres.", "barriers": "Missed. The cross-sections' own had a value for only 11, which missed by 0.02 eV on average, or as much as their size. Of the 16 classical barriers on the curves, 8 were under 0.1 eV, and the rest were 0.12 to 2.3 eV. So a high barrier or a small cross-section here doesn't show that the real capture is slow."}, "known_error": "A random sample, of 69 levels of 25 defects, was repeated in HSE06 in a cell about twice as large, at one k-point. In gaps over 2 eV the levels moved by 0.3% of the gap on average, the relaxation energies by 1.5% of their mean and the barriers by 5% of theirs. In narrower gaps those were 1.3%, 7% and 27%, the last mostly in a few cases. Cross-sections typically moved under twofold, but at worst by over 10⁵ (in Ge). By the later, fuller set of those repeats, about one in nine distances between the minima, and one in seven Huang–Rhys factors, moved by 10% or more. Searching 26 crossings in all coordinates changed their barriers by about 20% of their mean, and lowered 5 by over 0.1 eV. In a small cell, VASP's HSE06 repeated 172 sums of the two relaxation energies to 0.3% of their mean in the wider gaps, and to 0.5% in the narrower. In one more it ended in another electronic state, and was 55% higher. A barrier that rests on an extended curve is rough. Searching 61 defects again, with three times the random moves, found a lower state at 7 of their 183 stable charges (4%).", "definitions": "Q is the mass-weighted distance along the straight line from the higher charge's minimum (x = 0) to the lower's (x = 1). A charge's relaxation energy is its energy at the other's structure above its own minimum. Its phonon energy is from the cell's curvature along Q about that minimum, and its Huang–Rhys factor counts the phonons in its relaxation. A barrier on the curves is the least classical energy at which the two states meet, with the carrier at its band's edge. Tunnelling or a crossing off the line can make a real activation energy far lower, and a repulsive centre's field adds to it. Marcus's is (released − λ)²/4λ, for the mean relaxation energy λ, where the two are within twofold. A capture is inverted if it releases more than the final charge's relaxation energy. Light's energies are vertical ones, between the level and that band's edge. They're given where they lie in the gap and both charges keep the carrier on the defect, and don't show that it glows. A width is at half height, for a Gaussian. It takes one vibration along the line for all those in the cell, and so is narrower than they would give wherever soft and stiff ones both take part. A cross-section is for direct capture by many phonons alone, into one final structure, and is the coefficient over √(3kT/m), with the density-of-states mass. It leaves out capture through excited or hydrogen-like states, other vibrations, Auger capture and light, so a real one can be far larger. The carrier is taken to be in its band, though many oxides trap holes by themselves. A host's atom between the sites, with an empty site beside it, has sometimes just swung aside by about 1 Å, with its bonds whole. A small v is a vacancy.", "notes_with_values_in_HSE06_unless_they_name_another_method": ["In this host HSE06 traps a hole with no defect, about 0.35 eV from its band's edge. So a defect binds one only by as much as its level is deeper than that."], "band_gap_eV": {"HSE06": 5.62, "DD-r²SCAN": 6.33, "HISS": 6.49, "r²SCAN": 4.47}, "level_above_valence_band_eV": {"HSE06": 2.75, "DD-r²SCAN": 3.03, "HISS": 3.29, "r²SCAN": 1.94}, "distance_between_the_minima_u½Å": {"HSE06": 3.15, "DD-r²SCAN": 3.11, "HISS": 3.17, "r²SCAN": 3.03}, "longest_move_of_an_atom_Å": {"HSE06": 0.26, "DD-r²SCAN": 0.26, "HISS": 0.28, "r²SCAN": 0.26}, "part_of_each_relaxation_energy_from_ions_beyond_the_cell_eV": 0.29, "states": [{"charge": 2, "net_spin_μB": 0, "structure_in_HSE06": "One C lies 0.73 Å from a 4-fold site of O, with 1 O at 1.30 Å, 2 Zr at 2.24 to 2.26 Å and 2 Hf at 2.53 to 2.88 Å. Of the host's other atoms, these have drawn together: Zr–O from 3.23 to 2.55 Å.", "relaxation_energy_eV": {"HSE06": 1.34, "DD-r²SCAN": 1.39, "HISS": 1.48, "r²SCAN": 1.22}, "phonon_energy_meV": {"HSE06": 30, "DD-r²SCAN": 31, "HISS": 31, "r²SCAN": 30}, "Huang_Rhys_factor": {"HSE06": 38.0, "DD-r²SCAN": 39.0, "HISS": 41.0, "r²SCAN": 34.0}}, {"charge": 1, "net_spin_μB": 1, "structure_in_HSE06": "One C lies 0.47 Å from a 4-fold site of O, with 1 O at 1.42 Å, 2 Zr at 2.23 to 2.25 Å and 2 Hf at 2.36 to 2.53 Å.", "relaxation_energy_eV": {"HSE06": 1.38, "DD-r²SCAN": 1.42, "HISS": 1.49, "r²SCAN": 1.3}, "phonon_energy_meV": {"HSE06": 32, "DD-r²SCAN": 32, "HISS": 33, "r²SCAN": 31}, "Huang_Rhys_factor": {"HSE06": 38.0, "DD-r²SCAN": 39.0, "HISS": 40.0, "r²SCAN": 36.0}}], "electron_capture": {"reaction": "C_O(+2) + e⁻ → C_O(+1)", "centre": "attractive", "energy_released_eV": {"HSE06": 2.87, "DD-r²SCAN": 3.3, "HISS": 3.21, "r²SCAN": 2.52}, "barrier_rests_on_an_extended_curve_in": "r²SCAN", "Marcus's_barrier_eV": {"HSE06": 0.42, "DD-r²SCAN": 0.64, "HISS": 0.5, "r²SCAN": 0.32}, "emitted_light_eV": {"HSE06": 1.49, "DD-r²SCAN": 1.88, "HISS": 1.71, "r²SCAN": 1.22}, "its_width_at_0_K_eV": {"HSE06": 0.55, "DD-r²SCAN": 0.56, "HISS": 0.57, "r²SCAN": 0.54}, "absorbed_light_that_frees_the_carrier_eV": {"HSE06": 4.21, "DD-r²SCAN": 4.69, "HISS": 4.68, "r²SCAN": 3.74}, "doubts_on_the_cross_section": "With the coupling at C_O(+2) instead, HSE06 gives 9.8e-21 cm². An attractive centre often captures much faster through its hydrogen-like states.", "direct_multiphonon_cross_section_at_300_K_cm²": {"HSE06": 1e-18, "DD-r²SCAN": 4.1e-21, "HISS": 9.4e-20, "r²SCAN": 2.6e-17}, "its_range_among_the_hybrids_in_decades": 2.4, "in_HSE06": {"coupling_eV_per_u½Å": 0.012, "coupling_taken_at": "C_O(+1)", "Sommerfeld_factor_at_300_K": 18.0, "coefficient_at_300_K_cm³_per_s": 9e-12, "cross_section_cm²": {"150 K": 1.8e-19, "450 K": 5.8e-18}, "its_activation_energy_near_300_K_eV": 0.1}}, "hole_capture": {"reaction": "C_O(+1) + h⁺ → C_O(+2)", "centre": "repulsive", "energy_released_eV": {"HSE06": 2.75, "DD-r²SCAN": 3.03, "HISS": 3.29, "r²SCAN": 1.94}, "Marcus's_barrier_eV": {"HSE06": 0.35, "DD-r²SCAN": 0.47, "HISS": 0.55, "r²SCAN": 0.09}, "emitted_light_eV": {"HSE06": 1.41, "DD-r²SCAN": 1.64, "HISS": 1.81, "r²SCAN": 0.73}, "its_width_at_0_K_eV": {"HSE06": 0.54, "DD-r²SCAN": 0.55, "HISS": 0.57, "r²SCAN": 0.51}, "absorbed_light_that_frees_the_carrier_eV": {"HSE06": 4.12, "DD-r²SCAN": 4.45, "HISS": 4.78, "r²SCAN": 3.25}, "direct_multiphonon_cross_section_at_300_K_cm²": {"HSE06": 1.4e-21, "DD-r²SCAN": 7.1e-23, "HISS": 1.4e-23, "r²SCAN": 1.7e-18}, "its_range_among_the_hybrids_in_decades": 2.0, "in_HSE06": {"coupling_eV_per_u½Å": 0.01, "coupling_taken_at": "C_O(+2)", "Sommerfeld_factor_at_300_K": 0.016, "coefficient_at_300_K_cm³_per_s": 1.1e-14, "cross_section_cm²": {"150 K": 5.6e-23, "450 K": 1.6e-20}, "its_activation_energy_near_300_K_eV": 0.15}}, "agreement_between_methods": {"the_level_lies": {"in the gap's lower half": "HSE06, DD-r²SCAN and r²SCAN", "in the gap's upper half": "HISS"}, "the_lower_barrier_on_the_curves_is": {"neither, within 0.05 eV or both too high": "HSE06", "the hole's": "DD-r²SCAN and r²SCAN", "the electron's": "HISS"}, "the_electron's_capture_is": {"inverted": "HSE06, DD-r²SCAN, HISS and r²SCAN"}, "the_hole's_capture_is": {"inverted": "HSE06, DD-r²SCAN, HISS and r²SCAN"}, "range_of_λ_among_the_hybrids_as_percent_of_its_mean": 9}, "atoms_in_HSE06": {"orbital_that_takes_the_carrier": "By Löwdin's projections at x = 0.5 and one k-point, which can make like atoms differ, it has 52% on C1 (mostly p), 12% on O1 (mostly p) and 5% on Hf1 (mostly d), and 1% on the half of the atoms that is furthest from the defect.", "bonds_and_near_distances_that_change_most_Å_from_+2_to_+1": ["Hf2–C1 2.875 → 2.530", "Zr2–O4 2.553 → 2.748", "Hf1–C1 2.532 → 2.365", "O1–C1 1.304 → 1.418", "Zr2–O1 2.272 → 2.167", "Zr3–O3 2.118 → 2.034"], "columns": "atom | place at x = 0, in Å from the defect's middle | move to x = 1, in Å | moments at x = 0 and 1, in μB | Bader charges likewise", "nearest_atoms": ["C1 | 0.00 0.00 0.00 | -0.08 -0.06 -0.24 | 0.00 0.50 | 0.00 -0.57", "O1 | -0.20 -0.08 1.29 | 0.03 -0.01 -0.12 | 0.00 0.12 | -1.29 -1.26", "Zr1 | -1.90 1.05 0.55 | 0.01 -0.05 -0.04 | 0.00 0.02 | 2.60 2.61", "Zr2 | 1.26 -1.74 0.73 | -0.06 0.06 -0.07 | 0.00 0.03 | 2.64 2.64", "O2 | 1.73 1.78 -0.13 | 0.11 0.09 -0.01 | 0.00 0.03 | -1.33 -1.35", "O3 | -0.70 -2.41 -0.16 | -0.04 -0.13 0.02 | 0.00 0.04 | -1.36 -1.36", "Hf1 | 1.36 0.86 -1.96 | -0.03 -0.01 0.05 | 0.00 0.09 | 2.75 2.72", "Hf2 | -1.38 -1.60 -1.95 | 0.06 0.05 0.08 | 0.00 0.07 | 2.76 2.75", "Zr3 | -1.64 -4.17 0.54 | -0.02 -0.04 0.02 | 0.00 0.01 | 2.75 2.74", "O4 | 2.89 -3.04 2.19 | 0.05 -0.05 0.05 | 0.00 0.00 | -1.40 -1.40"]}, "curves_in_HSE06": {"columns": "x | Q in u½Å | the cell's energy in eV above its own minimum, of C_O(+2) | of C_O(+1). Brackets mark a point that the curve leaves out, as one charge's electrons are changing their state there or before it, and a dash one that wasn't obtained.", "points": ["-1.55 | -4.87 | 2.599 | –", "-1.14 | -3.58 | 1.401 | (3.953)", "-0.75 | -2.35 | 0.602 | 3.088", "-0.36 | -1.14 | 0.142 | 1.967", "0.00 | 0.00 | 0.000 | 1.093", "0.25 | 0.79 | 0.067 | 0.627", "0.50 | 1.57 | 0.266 | 0.284", "0.75 | 2.36 | 0.595 | 0.072", "1.00 | 3.15 | 1.052 | 0.000", "1.35 | 4.25 | 1.900 | 0.148", "1.70 | 5.35 | 2.982 | 0.612", "2.05 | 6.44 | 4.266 | 1.416", "2.40 | 7.54 | (5.780) | 2.622"]}, "host_crystal": {"primitive_cell_Å": ["0.0000 5.0511 0.0000", "-0.0077 0.0000 5.0781", "5.2654 0.0000 -0.0080"], "supercell_matrix": [[-2, 1, -1], [1, -2, -1], [-1, -2, 1]], "nearest_image_Å": 12.5, "means_over_directions_in_r²SCAN": {"optical_permittivity": 4.88, "static_permittivity": 23.6, "mean_longitudinal_optical_phonon_meV": 83}, "masses_of_one_band_and_valley_in_HSE06": {"electron": {"density_of_states": 1.8, "harmonic_mean": 1.8}, "hole": {"density_of_states": 2.5, "harmonic_mean": 1.7}}}, "notes_on_the_results": {"notes_with_values_in_HSE06_unless_they_name_another_method": ["This C_O(+2) lies 0.33 eV above the lowest that was found at that charge, and so is metastable. The level between the two charges' lowest states is at 3.08 eV from the valence band's edge.", "C_O(+1) is never the lowest charge (a negative U), by at least 0.03 eV: +2 and -2 are equal at 3.04 eV from the valence band's edge."]}, "run_times": ["HSE06 relaxation and search for lower electronic states in our DFT code, 4 runs (144 atoms): 28 to 51 s each on one H100.", "HSE06 in our DFT code: both charges' relaxations, the points of both curves, and the searches for lower electronic states (144 atoms): 241 s on one H100.", "HSE06 relaxation of the perfect supercell, and band edges in the primitive cell, in our DFT code (144 atoms): 24 s on one H200.", "HSE06 electron–phonon couplings with the band edges in our DFT code (144 atoms): 144 s on one H100.", "DD-r²SCAN in our DFT code: both charges' relaxations, the points of both curves, and the searches for lower electronic states (144 atoms): 293 s on one H100.", "DD-r²SCAN relaxation of the perfect supercell, and band edges in the primitive cell, in our DFT code (144 atoms): 24 s on one H200.", "HISS in our DFT code: both charges' relaxations, the points of both curves, and the searches for lower electronic states (144 atoms): 302 s on one H100.", "HISS relaxation of the perfect supercell, and band edges in the primitive cell, in our DFT code (144 atoms): 34 s on one H200.", "r²SCAN in our DFT code: both charges' relaxations, the points of both curves, and the searches for lower electronic states (144 atoms): 1,263 s on 32 vCPUs (AMD EPYC 9755).", "r²SCAN relaxation of the perfect supercell, and band edges in the primitive cell, in our DFT code (144 atoms): 17 s on 32 vCPUs (AMD EPYC)."]}